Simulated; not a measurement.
{"formula": "NdVO4", "space_group": "I4_1/amd", "property": "the optical frequencies, with the atoms that move in each", "method": {"name": "lattice dynamics at Γ, starting from the crystal as relaxed in HSEsol", "program": "our DFT code", "run_in": "HSEsol", "as_run": ["Our DFT code calculated the vibrations at Γ by perturbation theory in HSEsol, for the relaxed crystal. The force constants come from a coarser k-mesh than usual, and are corrected by the change that r²SCAN shows between the two."], "in_general": "The harmonic frequencies at the zone centre of the primitive cell are calculated in the ground state's own method and magnetic order, for a metal or an insulator. They leave out the longitudinal shift, anharmonicity and the rest of the zone, so they can't show that a crystal is stable. Against 15 or more crystals' measurements, r²SCAN's and HSE06's highest frequency was typically 2 or 3% off, more if soft. Our DFT code gives the force constants, or VASP the forces on displaced atoms, from which our own scripts take them. The scripts impose the crystal's symmetry and the acoustic sum rule, and find the modes.", "caveats": ["Our PAW files hold the 4f electrons of Nd in the core, as those of a trivalent ion, so its 4f moments and levels are left out unless a method treats that shell by name."]}, "notes": ["Our DFT code calculated the vibrations at Γ by perturbation theory in HSEsol, for the relaxed crystal. The force constants come from a coarser k-mesh than usual, and are corrected by the change that r²SCAN shows between the two."], "values": {"lowest_optical_vibration_at_Γ_in_cm⁻¹": 91, "highest_vibration_at_Γ_without_the_longitudinal_shift_in_cm⁻¹": 938}, "structure": {"origin_choice": 2, "cell": {"a": 7.297, "c": 6.367}, "sites": [["Nd", "4a", 0, 0.75, 0.125], ["V", "4b", 0, 0.25, 0.375], ["O", "16h", 0, 0.0713, 0.2063]], "relaxed_in": "HSEsol", "starting_structure": "a measured one from the Crystallography Open Database"}, "notes_on_the_results": {"notes": ["Optical vibrations at Γ in cm⁻¹, each with the element that has the largest share of its kinetic energy: 91 (100% O), 119 (×2, 56% Nd), 133 (85% Nd), 162 (×2, 55% O), 165 (100% O), 173 (×2, 38% O), 236 (46% O), 250 (×2, 67% O), 253 (50% O), 276 (100% O), 276 (×2, 91% O), 314 (×2, 80% O), 348 (100% O), 391 (×2, 89% O), 400 (100% O), 463 (69% O), 469 (100% O), 491 (78% O), 811 (×2, 66% O), 836 (61% O), 841 (66% O), 852 (×2, 68% O), 926 (100% O), 938 (100% O). In a polar crystal these are the transverse frequencies.", "Each element's frequency in cm⁻¹, if one of its atoms moved in every primitive cell, all in step, with the other atoms held, as a root mean square over sites and directions: Nd 152, V 532 and O 508. The root mean square of all the frequencies at Γ, with the three acoustic ones as zero, is 472 cm⁻¹."]}, "run_times": {"this_calculation": ["Our DFT code, HSEsol DFPT Γ-point phonons with their ground state (12 atoms, 45 k-points): 18 min on 16 vCPUs (Intel Xeon).", "Our DFT code, r²SCAN DFPT Γ-point phonons with their ground state, 2 runs (12 atoms): 80 s (45 k-points) and 1.9 min (4×4×4 k-mesh) on 16 vCPUs (Intel Xeon).", "Together these used 5.6 vCPU-hours."]}}